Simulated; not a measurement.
{"formula": "Rb2V3O8", "space_group": "P4bm", "property": "refractive index and optical absorption", "method": {"name": "r²SCAN+U by independent particles, moved to HSE06's gap, without excitons, local fields, phonons or spin–orbit coupling", "program": "dft", "known_error": "We have no test on magnets, and in our tests on 54 other crystals with direct gaps over 1.2 eV, it missed the refractive index measured below the gap by 3% on average."}, "notes": ["In a magnet one shift for all transitions is crude, and those within an ion's own shell, which colour many such crystals, are missing.", "The onsets share the error of HSE06's gap. In our tests on seven magnetic oxides of Ti or V, HSE06's gap was 0.9 to 2.2 eV wider than the measured one.", "The remaining notes are on the crystal's structure and ground state.", "r²SCAN+U can choose the wrong magnetic order, or give one to a crystal that really has none.", "A U can give moments to a compound with one d electron that really has none, as it does the metal SrVO₃, and VO₂, whose ions really pair."], "caution": "Some of these results are doubtful; see the notes after them.", "structure": {"cell": {"a": 8.898, "c": 5.614}, "sites": [["Rb", "4c", 0.1698, 0.6698, 0], ["V", "2a", 0, 0, 0.4695], ["V", "4c", 0.3664, 0.8664, 0.4749], ["O", "2a", 0, 0, 0.7546], ["O", "2b", 0.5, 0, 0.3594], ["O", "4c", 0.3703, 0.8703, 0.7655], ["O", "8d", 0.085, 0.1929, 0.3672]], "relaxed_in": "r²SCAN+U (U = 1 eV on V)", "starting_structure": "a calculated one from the Materials Project"}, "values": {"refractive_index_at_long_wavelengths": 1.87, "electronic_permittivity": 3.5, "refractive_index_at_589_nm": 1.94, "refractive_index_at_589_nm_by_polarisation": {"across c": 1.94, "along c": 1.93}, "birefringence_at_long_wavelengths": 0.025, "birefringence_at_589_nm": 0.015, "abbe_number": 14, "onset_of_direct_absorption_at_1_per_μm_eV": 3.1, "onset_above_band_gap_eV": 0.06, "onset_of_direct_absorption_at_10_per_μm_eV": 3.17, "direct_absorption_at_589_nm_per_μm": 0, "efficiency_of_an_ideal_solar_cell_0.5_μm_thick_by_direct_absorption_percent": 3.6}, "ground_state": {"method": "r²SCAN+U", "program": "dft", "energy_above_hull_meV_per_atom": 0, "magnetic_order": "ferromagnetic", "kind_of_order_is_decided_in_this_method": false}, "notes_on_the_results": {"notes": ["Every transition is moved up by 1.30 eV, which makes the least direct gap 3.03 eV, as in HSE06. That is also its band gap.", "The transition across r²SCAN+U's least direct gap, at Γ, is forbidden or nearly so: its Kane energy 2|p|²/m is under 0.01 eV. The first transition at that point whose mean Kane energy is 1 eV or more lies 2.39 eV higher.", "Some polarisation reaches 1 per μm at 3.08 eV, but from 4.85 to 5.06 eV none does, and only at 5.11 eV do they all. By axis, it is first reached at 3.08 eV across c and 5.11 eV along c. In between, the strongest absorption falls back to 0.36 per μm, at 5.02 eV.", "Up to 10 eV, the mean ε₂, smoothed, has 5 peaks, of which the lowest in energy and the most prominent are 1.4 at 3.2 eV, 0.41 at 4.4 eV, 4.0 at 6.4 eV and 4.6 at 8.9 eV.", "Sunlight (AM1.5G) offers 1.7 mA/cm² above the band gap of 3.03 eV, of which a film 500 nm thick on a mirror, with no reflection at its front, absorbs 1.4. With only the radiative loss of a perfect absorber with that gap, a film's efficiency would be 3.6%.", "A weaker band lies below the main absorption, and the onset at 1 per μm may be either's.", "The remaining notes are on the crystal's structure and ground state.", "The magnetic order is undecided, since the lowest states are too close to rank with confidence."]}, "run_times": {"this_property": ["HSE06 single point with band energies (26 atoms, 16 k-points, bands at 1 k-point, spin-polarised): 70 s on 16 vCPUs (AMD EPYC).", "r²SCAN+U single point with independent-particle optics (26 atoms, 128 k-points, 120 empty bands, spin-polarised): 22 min on 16 vCPUs (Intel Xeon).", "r²SCAN+U single point with independent-particle optics (26 atoms, 128 k-points, 1 k-point for the optics, 70 empty bands, spin-polarised): 3.0 min on 4 vCPUs (AMD EPYC 9R45).", "Together these used 6.4 vCPU-hours."]}}